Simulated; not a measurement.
{"formula": "TbAl3(BO3)4", "space_group": "R32", "property": "elastic stiffness", "method": {"name": "r²SCAN, from the stresses under strains of about 1% with the atoms relaxed, at 0 K", "program": "our DFT code", "known_error": "In our tests of r²SCAN on semiconductors and insulators without moments, the bulk modulus was typically 6% from the measured one (167 crystals), and the shear modulus 4%, mostly too high (57)."}, "notes": ["The constants are the independent ones, in Voigt's notation, with x along a and y in the plane of a and b.", "The first three moduli are a polycrystal's, as Hill's means of Reuss's and Voigt's bounds, and they give the sound speeds and the Debye temperature. The hydrostatic bulk modulus is a single crystal's, in the limit of zero pressure. The minimum conductivity is Cahill's estimate of what vibrations alone would carry in the same solid fully disordered, at high temperature, and isn't the crystal's.", "An elastically stable crystal can still have unstable vibrations.", "With 4f held in the core, any softening from those electrons' order or their response to a strain is left out. In our tests on 19 such crystals of trivalent lanthanides, eight of them elements, the bulk modulus was typically 4% from the measured one.", "The remaining notes are on the crystal's structure and ground state.", "Tb is calculated as trivalent, with its 4f electrons held in the core, so their moment and levels are left out. Its PAW file is pslibrary's, regenerated with an added f projector that was set by agreement with VASP.", "Tb's filled 4f level can really lie above the anions' bands, and narrow the gap greatly.", "The gap in r²SCAN is usually too narrow, unless a real 4f level lies inside it."], "structure": {"cell": {"a": 9.291, "c": 7.231}, "sites": [["Tb", "3a", 0, 0, 0], ["Al", "9d", 0.5558, 0, 0], ["B", "3b", 0, 0, 0.5], ["B", "9e", 0.4428, 0, 0.5], ["O", "9e", 0.5912, 0, 0.5], ["O", "9e", 0.8512, 0, 0.5], ["O", "18f", 0.0332, 0.2175, 0.1885]], "relaxed_in": "r²SCAN", "starting_structure": "a measured one from the Crystallography Open Database"}, "values": {"bulk_modulus_GPa": 206, "shear_modulus_GPa": 90.5, "young_modulus_GPa": 237, "poisson_ratio": 0.31, "elastically_stable": true, "elastic_constants_GPa": {"C11": 417, "C12": 214, "C13": 100, "C33": 274, "C44": 75.3, "C14": 25.5}, "density_g_per_cm3": 4.38, "hydrostatic_bulk_modulus_GPa": 197, "bulk_modulus_bounds_GPa": [197, 215], "shear_modulus_bounds_GPa": [84.5, 96.4], "universal_anisotropy_index": 0.8, "bulk_over_shear_modulus": 2.28, "young_moduli_along_x_y_z_GPa": [277, 277, 242], "linear_compressibilities_along_x_y_z_per_TPa": [1.14, 1.14, 2.81], "longitudinal_sound_speed_km_per_s": 8.64, "transverse_sound_speed_km_per_s": 4.55, "mean_sound_speed_km_per_s": 5.08, "debye_temperature_K": 727, "minimum_lattice_thermal_conductivity_W_per_m_K": 2.3}, "ground_state": {"method": "r²SCAN", "program": "our DFT code", "energy_above_hull_meV_per_atom": 0, "magnetic_order_without_4f_moments": "none"}, "run_times": {"this_property": ["Our DFT code, r²SCAN relaxation in a fixed cell for the elastic constants, 5 runs (20 atoms, 100 k-points): from 22 s (2 steps) to 3.1 min (6 steps) on 4 vCPUs, summing to 5.7 min."]}}